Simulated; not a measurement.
{"formula": "Ba2BN2F", "space_group": "Pnma", "property": "point defect", "of": {"defect": "C on N's site", "site": ["N", "4c", 0.3111, 0.25, 0.7397]}, "method": {"name": "r²SCAN supercell at one k-point, searched from several starting structures in PBEsol, relaxed in VASP, given its energies by single points in our DFT code, corrected for its size, and set against HSE06's band edges", "program": "VASP 6.6.1 for the supercells' structures, with our DFT code for their energies, our DFT code for the band edges and the permittivity, and pydefect 0.10.1 for the correction", "known_error": "Twenty-four acceptors' levels were 0.26 eV from measured ones on average, and mostly too deep, and localised holes were up to 0.8 eV too deep; formation energies were 0.5 eV off for Schottky and Frenkel pairs, nearly all in halides, and a like calculation of neutral oxygen vacancies was 0.8 eV off. All those tests but the oxygen vacancies' had VASP's energies for the supercells, and not our DFT code's. The cells weren't relaxed again in our DFT code, which would usually change the energies only slightly. A capture's relaxation and emission peak are more sensitive to that."}, "notes": ["Charges from +1 to −1 were calculated, in a supercell of 72 atoms whose images lie 10.5 Å apart. There, at one mean-value k-point, away from Γ, VASP relaxed eleven defect structures with PBEsol, and then, with r²SCAN, the best at each charge that the defect held. A relaxation stops, often at its first step in the second functional, once it is predicted to gain under 4 meV more in the first or 8 meV in the second, and that gain is counted. One that runs out of steps may have up to 50 meV left. The size correction (after Kumagai and Oba) uses a static permittivity of 12.8 to 13.0 by axis. Of two sites it is on the one that is lowest at a charge of −1, by 0.10 eV in PBEsol. Its other charges were started only there, and on another site its levels may differ.", "Each charge's spin was chosen at a k-point that splits degenerate levels, and in PBEsol unless another came close there, so a higher one may be the true one. Only the nearest neighbours are listed, so longer bonds may be left out. HSE06 often makes so wide a gap too narrow, by a few tenths of an eV or, in the widest, by over 2 eV, so levels may lie further from one edge or both than is given, and one just inside the true gap may be missed. The edges' error also passes into the formation energies of charged states, and of those with a shallow or localised carrier.", "The remaining notes are on the crystal's structure and ground state.", "The gap in r²SCAN is typically 20 to 30% too narrow, by our tests."], "values": {"host_band_gap_eV": 3.69, "stable_charges": [1, 0, -1], "transition_levels": [{"charges": "+1/0", "above_valence_band_eV": null, "below_conduction_band_eV": null}, {"charges": "0/-1", "above_valence_band_eV": 1.71, "below_conduction_band_eV": 1.98, "kind": "hole localised at the defect"}], "formation_energy_with_fermi_level_at_valence_band_top_eV": {"+1": null, "0": 1.49, "-1": 3.2}, "formation_energy_with_fermi_level_in_mid_gap_eV": 1.35, "growth_for_these_energies": {"favours_the_defect": "most", "chemical_potentials_from_elements_at_0_K_eV": {"C": -0.24, "N": -2.48}, "in_equilibrium_with": ["elemental Ba", "solid BaF₂ from the Materials Project", "solid BaB₆ from the Materials Project", "solid BaBC₅ from our own calculations"]}, "unpaired_electrons": {"+1": null, "0": 1, "-1": 0}, "capture_of_a_carrier": {"charge_before": 0, "captures": "electron", "zero_phonon_line_eV": 1.98, "relaxation_energy_eV": 0.64, "mean_phonon_energy_meV": 64, "huang_rhys_factor": 10.0, "classical_barrier_to_nonradiative_capture_eV": 0.7, "emission_peak_if_radiative_eV": 1.34, "emission_width_at_300_K_eV": 0.52}}, "structure": {"cell": {"a": 10.607, "b": 4.192, "c": 10.536}, "sites": [["Ba", "4c", 0.0287, 0.25, 0.1654], ["Ba", "4c", 0.1777, 0.25, 0.5144], ["B", "4c", 0.2226, 0.25, 0.8299], ["N", "4c", 0.1422, 0.25, 0.9293], ["N", "4c", 0.3111, 0.25, 0.7397], ["F", "4c", 0.4495, 0.25, 0.0949]], "relaxed_in": "r²SCAN", "starting_structure": "a guess, made by putting other elements into another crystal's structure, and relaxing or resizing it with learned potentials"}, "ground_state": {"method": "r²SCAN", "program": "our DFT code", "energy_above_hull_meV_per_atom": 0, "magnetic_order": "none"}, "notes_on_the_results": {"notes": ["Aligned by the mean electrostatic potential, HSE06's valence-band top lies 0.48 eV below r²SCAN's, and its conduction-band bottom 0.32 eV above r²SCAN's, whose gap is 2.89 eV with the supercell's settings. Unless it is said below, a deep level stays put while those edges move, so its depth changes by that edge's shift.", "The formation energies and levels are from single points in our DFT code with r²SCAN, at the same k-point, on the structures that VASP relaxed: the perfect cell's and the defect's at charges of +1, 0 and −1, and also as the trapped hole distorts it. The elements' energies are our DFT code's too, as the chemical potentials are. The structures, the spins, the orbitals that decide which states count and the relaxation that follows a capture are VASP's. So are r²SCAN's own gap and band edges above, and the energy by which the perfect crystal traps a carrier, which therefore compares only roughly with the energies here.", "The level (+1/0) isn't settled, since if the localised hole comes out too deep, it comes out too near the valence band. At the level (0/−1) the hole is localised on and around one C (one with 1 B and 5 Ba neighbours). Its energy is taken from the orbital that it empties, in the distorted cell with that orbital filled, since r²SCAN would spread it out, and moves with the valence-band top from r²SCAN to HSE06.", "At a charge of −1, it has 1 B at 1.42 Å, where N had 1 B at 1.34 Å. At a charge of +1, with two unpaired electrons and 80% of the atoms' spin on one C and one N, it has 1 B at 1.46 Å, where N had 1 B at 1.34 Å. At a charge of 0 the defect has the localised hole. 43% of its orbital is on one C, with 24% on one N and 10% on one Ba nearby. The C's bond to B, of 1.42 Å, lengthens by 0.01 Å, and its 5 bonds to Ba, of 2.81 to 3.38 Å, change by between −0.01 and +0.11 Å.", "At a charge of 0 the defect can capture an electron from the conduction-band bottom, which frees 1.98 eV. The atoms then move, by 2.9 amu^½ Å in mass-weighted distance, and give 0.64 eV to phonons, so the emission peaks at 1.34 eV. Of that relaxation, 0.33 eV is the correction for the cell's size, mostly for the ions' polarisation beyond it. The motion and its forces are only those within the cell. By the forces that set off that motion, the phonons' mean energy is 64 meV, and so the Huang–Rhys factor is 10. That makes the band 0.48 eV wide at half its height in the cold, and 0.52 eV at 300 K. The two states' parabolas cross 0.70 eV up, which is the classical barrier to capture without light. Any error in HSE06's gap passes into these energies. Stiff modes rule the phonons' mean energy, so the Huang–Rhys factor is a lower bound. In our tests in GaN, this method's emission peaks were 0.15 to 0.9 eV too low.", "By this method a hole also traps itself in the perfect crystal, by 0.30 eV, so no more than the rest of its depth binds it to the defect.", "F₂ and N₂ are taken as no richer than at 1000 K and 1 bar, and all else is at 0 K. With the Fermi level less than 0.49 eV below the conduction-band bottom its energy is below zero, so it would form until it had pushed the Fermi level back.", "With two or more holes, this defect may have a lower structure than the search found, since the atoms around it can then bond or move in more ways than were tried. So the values that this is likeliest to change aren't given, and the others are for the structures that were found."]}, "run_times": {"this_property": ["Our DFT code, r²SCAN single point (24 atoms, 24 k-points): 17 s on 4 vCPUs (AMD EPYC).", "Our DFT code, HSE06 single point with band energies (24 atoms, 32 k-points, bands at 1 k-point): 1.7 min on 32 vCPUs (AMD EPYC).", "Our DFT code, r²SCAN single point with band energies (24 atoms, 63 k-points, bands at 4 k-points): 26 s on 4 vCPUs (AMD EPYC).", "Our DFT code, r²SCAN DFPT Γ-point phonons, permittivity and Born charges with their ground state (24 atoms, 32 k-points, further k-points of its own for the field's response): 66 s on 16 vCPUs (AMD EPYC).", "pydefect, finite-size charge corrections, 16 runs: 2 to 4 s each on 4 vCPUs (AMD EPYC), summing to 40 s.", "Our DFT code, r²SCAN single point, 5 runs (72 atoms, 1 k-point): from 36 s (charged cell) to 93 s on 4 vCPUs (Intel Xeon), summing to 5.3 min.", "Our DFT code, r²SCAN single point with band energies (24 atoms, 63 k-points, bands at 13 k-points): 62 s on 4 vCPUs (Intel Xeon).", "Its runs, timed or not, include those on the perfect crystal, and any on an element, but not those behind its hull of competing phases."]}}